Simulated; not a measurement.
{"formula": "Na6(SO4)2ClF", "space_group": "Fm-3m", "property": "lattice thermal conductivity", "of": {"temperature_K": 600}, "method": {"name": "the phonons' Boltzmann equation with three-phonon, four-phonon and isotope scattering, and wave-like tunnelling between branches, on forces from r²SCAN", "program": "The DFT code, phono3py 4.13 and FourPhonon 1.3, with our own scripts for the force constants", "known_error": "In our tests near 300 K, some in PBEsol, crystals that were too anharmonic for this method or had imaginary modes came out at 0.3 to 4 times the measured value."}, "notes": ["Wavevectors q are in the reciprocal axes of the conventional cell.", "The remaining notes are on the crystal's structure and ground state.", "The gap in r²SCAN is typically 20 to 30% too narrow, by our tests."], "caution": "Some of these results are doubtful; see the notes after them.", "values": {"conductivity_W_per_m_K": null}, "structure": {"cell": {"a": 10.037}, "sites": [["Na", "24e", 0.2782, 0, 0], ["S", "8c", 0.25, 0.25, 0.25], ["Cl", "4a", 0, 0, 0], ["O", "32f", 0.3353, 0.3353, 0.3353], ["F", "4b", 0.5, 0.5, 0.5]], "relaxed_in": "r²SCAN", "starting_structure": "a measured one from the Crystallography Open Database"}, "ground_state": {"method": "r²SCAN", "program": "dft", "energy_above_hull_meV_per_atom": 0, "magnetic_order": "none"}, "notes_on_the_results": {"notes": ["The conductivity isn't settled, since the calculation gives its phonons a mean width of 15.1% of their frequencies, counting none as over 100%, which is too wide for the method, whose limit is 8%. That width may be the method's error, since the crystal has stiff bonds, with phonons up to 1192 cm⁻¹, and where such bonds swing, as in a molecular ion, this method can overstate four-phonon scattering. Without four-phonon scattering, whose calculated rates are unsure once they are so high, the mean width would be 3.5%. The fitted force constants give no imaginary phonon.", "The solution itself came to 0.88 W/(m K), as a mean over directions. That and the figures below may be far off, and count as no values. In our tests, crystals that were too anharmonic mostly came out at 0.4 to 0.9 times their measured conductivities, but CuI at 4 times. The force constants were fitted to the forces in 38 randomly displaced supercells, with Born charges found by perturbation theory with r²SCAN.", "The heat capacity is 2.66 MJ/(m³ K). In displacements as large as classical thermal motion's, the cubic forces are 21% of the harmonic ones. The strongest bonds set that figure, which says little of a loosely held atom. Over all the modes, most of which carry little heat, the phonons' widths are on average 15.1% of their frequencies, and would be 3.5% without four-phonon scattering. Four-phonon collisions make 47% of the scattering of those that carry the heat.", "Half of the heat is carried by phonons below 76 cm⁻¹, and nine tenths below 170, in a spectrum that reaches 1192 and whose widest gap runs from 626 to 991. Half is carried by free paths of over 2.1 nm, in modes that hold 1.3% of the heat capacity. Half is carried by phonons that are faster than 3.0 km/s, and half by those that live longer than 0.65 ps. These medians follow whichever modes still carry the heat, so more scattering can raise them.", "By frequency, 25% of the heat is carried below 50 cm⁻¹, and from there, in steps of 25 cm⁻¹, the shares are 23, 23, 11, 6, 3, 2, 1 and 1%, with 4% above 250. By branch, counted from the lowest at each wavevector, the first 6 carry 20, 26, 12, 2, 5 and 16%, and the other 48 together 19%.", "These are the 8 modes with the largest shares of the heat on this mesh of 343 wavevectors, each with its number of equivalent wavevectors, its frequency, speed and lifetime, and their joint share: branch 6 at q = (3/7, 1/7, 1/7), ×24, 88 cm⁻¹, 5.0 km/s, 0.71 ps, 6.3%; branch 1 at q = (1/7, 1/7, 1/7), ×8, 28 cm⁻¹, 3.4 km/s, 2.8 ps, 5.4%; branch 2 at q = (1/7, 1/7, 1/7), ×8, 28 cm⁻¹, 3.4 km/s, 2.8 ps, 5.4%; branch 1 at q = (3/7, 1/7, 1/7), ×24, 53 cm⁻¹, 3.0 km/s, 1.3 ps, 4.3%; branch 2 at q = (3/7, 1/7, 1/7), ×24, 53 cm⁻¹, 3.2 km/s, 1.0 ps, 3.9%; branch 6 at q = (3/7, 3/7, 1/7), ×24, 110 cm⁻¹, 4.1 km/s, 0.61 ps, 3.4%; branch 3 at q = (2/7, 0, 0), ×6, 54 cm⁻¹, 5.6 km/s, 0.90 ps, 3.4%; branch 2 at q = (2/7, 2/7, 0), ×12, 46 cm⁻¹, 3.3 km/s, 1.5 ps, 3.2%. The modes nearest Γ also stand for the longer waves that the mesh misses, so their shares, and those of the lowest frequencies, depend on the mesh. The four-phonon rates are sampled at random, so the lifetime and share of a mode that is scattered mostly that way can be far off.", "It would be 81% higher without four-phonon scattering, the same with one isotope of each element, and 1% higher by relaxation times. Tunnelling between modes gives 54% of it, or 0.48 W/(m K), which is left out of the shares of the heat above. Our own correction for the longest sound waves, which phono3py's mesh samples poorly, gives 6% of the conductivity. In grains of 100 nm, whose walls scatter every phonon, it is 0.87 W/(m K), or 99% as much. That includes 0.48 W/(m K) of tunnelling, which was calculated again with the walls' scattering added to the modes' widths. Of the heat in those grains, tunnelling aside, half is carried below 76 cm⁻¹ and nine tenths below 172, and the lowest three branches carry 57%. Tunnelling isn't calculated again for the mean values without four-phonon scattering and with one isotope of each element, but is held at 0.48 W/(m K).", "By the fitted force constants, the lowest optical mode at Γ is 52 cm⁻¹, with 61% of its kinetic energy on O and 39% on Na; and the lowest mode of the waves that double the cell, at L, is 62 cm⁻¹, moving the atoms mostly across the wavevector, with 65% of its kinetic energy on O and 35% on Na. A mode can be low because its atoms are heavy, so these shares needn't show which atom is held most loosely.", "At 600 K its phonons are strongly damped. Heat then also shifts their frequencies, which is left out, and can change the value by a third or more. The widths and the four-phonon share may be too high, and the conductivity too low, since the crystal has stiff bonds, with phonons up to 1192 cm⁻¹, and where such bonds swing, as in a molecular ion, this method can overstate four-phonon scattering.", "A separate calculation of its harmonic spectrum, by frozen waves, found no imaginary mode at its own wavevectors."]}, "run_times": {"this_property": ["Drawing of randomly displaced supercells: 2 s on 4 vCPUs (Intel Xeon).", "r²SCAN single point, 24 runs: from 12 s (54 atoms, 4 k-points) to 26 s (90 atoms, 2 k-points) on 4 vCPUs (AMD EPYC), summing to 7.2 min.", "r²SCAN single point, 18 runs: from 5 s (72 atoms, 4 k-points) to 16 s (90 atoms, 2×2×2 k-mesh) on 16 vCPUs (AMD EPYC), summing to 3.1 min.", "r²SCAN DFPT permittivity and Born charges with their ground state (18 atoms, 4×4×4 k-mesh, further k-points of its own for the field's response): 10 s on 16 vCPUs (AMD EPYC).", "phono3py and FourPhonon, phonon Boltzmann transport with three-phonon scattering and randomly sampled four-phonon processes, after a fit of force constants to given forces (18 atoms, 343 three-phonon q-points): 54 s on 16 vCPUs (AMD EPYC).", "Together these used 96 vCPU-minutes."]}}